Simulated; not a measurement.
{"material": "amorphous Al₅₅Y₂₄Si₂₁ oxynitride with 44% N", "family": "silicate glasses and oxynitrides", "design": {"base": "Al", "second": "Si", "second_percent": 21, "third": "Y", "third_percent": 24, "fourth": null, "fourth_percent": 0, "nitrogen": 44}, "nominal_atomic_percent": {"Al": 23.75, "N": 25.0, "O": 31.82, "Si": 9.07, "Y": 10.36}, "method": "The learned potential PET-MAD-S 1.6 cooled 6 melts of about 103 atoms (starting temperature 3600 to 4300 K) at 79 to 94 K/ps, with its pressure corrected to DFT's, to 45% of their starting temperature, and then to 300 K in a few ps. r²SCAN+rVV10 then relaxed each glass's atoms and volume at 0 K. Springs kept the hot anions from pairing. So fast a quench leaves more disorder than a real glass has, and the composition may really crystallise or unmix. VASP then calculated the cells in r²SCAN+rVV10 at one k-point, without spin. A cell counts as relaxed if no force is over 0.15 eV/Å. A learned potential proposes how the ions follow a strain or a field, and directions in which it slides are pinned. That can leave one cell's modulus a fifth too high. The moduli are Voigt's averages, an upper bound. Neighbours are counted within 1.32 times the cation's usual distance to its three nearest anions, and their means are over the cations. The mean bond length averages each kind of bond's median. The formation energy is from the elements' crystals and molecules, whose runs had their own cutoff and k-meshes, with no correction. The electrons' responses are plain r²SCAN's. The spectrum is of independent electrons on a finer mesh, with the empty bands raised by HSE06's shift. Tauc's line is fitted where α is 30,000 to 200,000 per cm, and no gap is given where it ends well below the cells' lowest transitions. The index is at 633 nm, from ε∞ in a finite field, with that spectrum's dispersion.", "check_against_measurements": {"summary": "Against measurements on dense films and bulk glasses of oxides and oxynitrides, this method's mean error, and its root-mean-square error in a change, were: density 1% low and 5% (45 cases); Young's modulus 18% low and 21% (29 cases); index 1% high and 3% (34 cases); dielectric constant κ 3% low and 37% (76 cases); Tauc gap 13% low and 23% (31 cases, and 1 with no value). Over amorphous materials of all sorts, they were 1% high and 2% for 50 bond lengths, and 1% high and 13% for 53 coordination numbers. No formation energy or thermal conductivity was compared.", "properties": {"density": {"bar": "met", "least_change_taken_as_resolved": "12%"}, "Young's modulus": {"bar": "missed, with an error in a change of 21% (23% among films), against a bar of 11% and 64% for predicting no change", "least_change_taken_as_resolved": "26%"}, "refractive index": {"bar": "missed, with an error in a change of 4.1% among films, against a bar of 3.5% and 19% for predicting no change", "least_change_taken_as_resolved": "7%"}, "dielectric constant κ": {"bar": "missed, with an error in a change of 37% (45% among films), against a bar of 15% and 90% for predicting no change", "least_change_taken_as_resolved": "45%"}, "Tauc gap": {"bar": "missed, with an error in a change of 23%, against a bar of 9% and 39% for predicting no change", "least_change_taken_as_resolved": "26%"}, "mean bond length": {"bar": "missed, with an error in a change of 2.7% among films, against a bar of 2% and 22% for predicting no change", "least_change_taken_as_resolved": "4%"}, "mean coordination number": {"bar": "missed, with an error in a change of 13% (15% among films), against a bar of 10% and 69% for predicting no change", "least_change_taken_as_resolved": "17%"}}}, "density_g_per_cm3": {"mean": 3.641, "standard_error": 0.049, "cells": 6}, "youngs_modulus_gpa": {"mean": 148.062, "standard_error": 3.968, "cells": 6}, "refractive_index": {"mean": 1.944, "standard_error": 0.016, "cells": 4}, "static_dielectric_constant": {"mean": 11.548, "standard_error": 0.873, "cells": 4}, "tauc_gap_ev": {"mean": 4.373, "standard_error": 0.145, "cells": 4}, "mean_coordination": {"mean": 4.613, "standard_error": 0.039, "cells": 6}, "mean_bond_length_angstrom": {"mean": 1.981, "standard_error": 0.005, "cells": 6}, "formation_energy_ev_per_atom": {"mean": -2.442, "standard_error": 0.007, "cells": 6}, "reuss_lower_bound_on_youngs_modulus_gpa": 140.601, "neighbours": {"Al": {"N": {"number": 2.137, "median_distance_angstrom": 1.873}, "O": {"number": 2.007, "median_distance_angstrom": 1.802}}, "N": {"Al": {"number": 2.026, "median_distance_angstrom": 1.873}, "Si": {"number": 0.851, "median_distance_angstrom": 1.715}, "Y": {"number": 0.955, "median_distance_angstrom": 2.397}}, "O": {"Al": {"number": 1.495, "median_distance_angstrom": 1.802}, "Si": {"number": 0.464, "median_distance_angstrom": 1.655}, "Y": {"number": 1.291, "median_distance_angstrom": 2.336}}, "Si": {"N": {"number": 2.339, "median_distance_angstrom": 1.715}, "O": {"number": 1.625, "median_distance_angstrom": 1.655}}, "Y": {"N": {"number": 2.297, "median_distance_angstrom": 2.397}, "O": {"number": 3.953, "median_distance_angstrom": 2.336}}}, "spectrum": {"note": "Near and below the gap it includes the defect states that so fast a quench leaves.", "photon_energy_ev": [3.4, 3.9, 4.4, 4.9, 5.4, 5.9, 6.4, 6.9, 7.4], "epsilon_2": [0.004, 0.036, 0.066, 0.217, 0.502, 1.06, 1.773, 2.32, 2.777]}, "notes_on_the_results": {"remarks": ["HSE06's highest filled and lowest empty levels at Γ, which may be a defect's, lie 3.84, 4.06, 4.23, 3.20 eV apart in the cells. It puts the six levels on each side of the gap 0.91 eV further apart, on average, than r²SCAN does.", "Tauc's line is fitted to the cells' mean r²SCAN spectrum of independent electrons, raised by that much, where α is 30,000 to 200,000 cm⁻¹. α first reaches 10,000 cm⁻¹ at 4.60 eV and 100,000 cm⁻¹ at 5.70 eV.", "The cells' own indices are 1.956, 1.897, 1.974, 1.950, and those cells' mean density is 3.655 g/cm³."]}, "run_times": ["melt and quench on the learned potential PET-MAD-S 1.6 (with VASP's single points, to correct its pressure), 6 runs (100 to 104 atoms): 9,518 to 10,753 s each on 4 vCPUs (AMD EPYC).", "r²SCAN+rVV10 relaxation in VASP, 6 runs (100 to 104 atoms): 217 to 925 s each on 16 vCPUs (AMD EPYC, Intel Xeon).", "r²SCAN response to a field in VASP, 4 runs (100 to 104 atoms): 934 to 1,849 s each on 16 vCPUs (AMD EPYC, Intel Xeon).", "r²SCAN+rVV10 force constants in VASP, 4 runs (100 to 104 atoms): 620 to 818 s each on 16 vCPUs (AMD EPYC, Intel Xeon).", "r²SCAN+rVV10 elastic constants in VASP, 6 runs (100 to 104 atoms): 624 to 1,445 s each on 16 vCPUs (AMD EPYC, Intel Xeon).", "HSE06 levels in VASP, 4 runs (100 to 104 atoms): 115 to 304 s each on 16 vCPUs (AMD EPYC, Intel Xeon).", "r²SCAN optical spectrum in VASP, 4 runs (100 to 104 atoms): 504 to 794 s each on 16 vCPUs (AMD EPYC, Intel Xeon)."]}